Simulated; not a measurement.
{"formula": "K2In2Te3", "space_group": "C2/m", "property": "effective masses", "method": {"name": "r²SCAN+rVV10 without spin–orbit coupling or phonons, as the bare bands' conductivity masses, averaged over each edge's carriers at 300 K", "program": "The DFT code and BoltzTraP2 26.3.1", "known_error": "In our tests against HSE06 with spin–orbit coupling, r²SCAN's mean masses were 8% off for the electrons of 12 semiconductors and 13% off for the holes of nine, which were mostly too light."}, "notes": ["A carrier's mass is the harmonic mean over directions.", "The distance to the next band is the least at one k-point, among the states within 0.1 eV of the edge.", "Spin–orbit coupling on its heavy atoms can change the masses markedly.", "Coordinates of k are in the reciprocal axes of the conventional cell.", "The remaining notes are on the crystal's structure and ground state.", "The gap in r²SCAN+rVV10 is typically 20 to 30% too narrow, by our tests."], "structure": {"cell": {"a": 7.885, "b": 13.646, "c": 10.042, "beta": 105.11}, "sites": [["K", "2a", 0, 0, 0], ["K", "2d", 0, 0.5, 0.5], ["K", "4g", 0, 0.3356, 0], ["In", "8j", 0.0472, 0.1671, 0.6427], ["Te", "4i", 0.2511, 0, 0.7571], ["Te", "8j", 0.2462, 0.1672, 0.2408]], "relaxed_in": "r²SCAN+rVV10", "starting_structure": "a calculated one, made by putting other elements into a structure from the Materials Project or the Crystallography Open Database and relaxing it with the learned potential PET-OMat"}, "values": {"electron_mass_mₑ": 0.25, "electron_masses_by_direction_mₑ": {"along b": 0.21, "along a": 0.21, "normal to the ab plane": 0.47}, "electron_density_of_states_mass_mₑ": 0.25, "effective_density_of_conduction_states_at_300_K_per_cm3": 3.2e+18, "conduction_bottom_at": "zone-boundary point k = (0, 0, 0.5)", "distance_to_the_next_conduction_band_eV": 1.05, "hole_mass_mₑ": 0.8, "hole_masses_by_direction_mₑ": {"at 3° from the normal to the ab plane": 0.35, "at 3° from a": 2.2, "along b": 2.2}, "hole_density_of_states_mass_mₑ": 1.3, "effective_density_of_valence_states_at_300_K_per_cm3": 3.9e+19, "valence_top_at": "zone-boundary point k = (0, 0, 0.5)", "distance_to_the_next_valence_band_eV": 0.5}, "ground_state": {"method": "r²SCAN+rVV10", "program": "dft", "energy_above_hull_meV_per_atom": 0, "magnetic_order": "none"}, "run_times": {"this_property": ["r²SCAN+rVV10 single point with band energies, 6 runs (14 atoms, 18 k-points): from 14 s (bands at 33 k-points) to 55 s (bands at 214 k-points) on 16 vCPUs, summing to 2.6 min.", "BoltzTraP2, band interpolation and Boltzmann transport (14 atoms, 2 bands, 716 irreducible k-points): 13 s on 4 vCPUs (Intel Xeon).", "Together these used 43 vCPU-minutes."]}}